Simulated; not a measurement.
{"step": "AlI2* + NiCl2* → AlClI2* + NiCl*", "face": "NiAl(110)", "about": "Part of a network of reactions for the thermal atomic layer deposition of NiAl on itself. The slab was cut from the crystal at rev-vdW-DF2's lattice (a = 2.881 Å), and is 6.2 Å thick, with its lowest 50% of atoms held and Al and Ni outermost. In rev-vdW-DF2 it had the lowest surface energy of 8 endings of 5 low-index faces that aren't polar, each in its smallest cell, at chemical potentials midway between those of the film's equilibria with its two neighbouring solids. In rev-vdW-DF2's tests of this slab with Cl, CO and an adatom, a finer k-mesh than the energies' moved an energy of adsorption by up to 0.02 eV (1.2%), a wider cell (where the site was the same) by 0.01 eV (1.1%), and more held layers by 0.04 eV (2.9%), where the percentages are of those energies' mean size.", "method": "Plane-wave PAW DFT in our DFT code. rev-vdW-DF2 made the structures and vibrations, from starts that learned potentials proposed, and r²SCAN+rVV10, optB88-vdW and RPBE are single points on those structures. optB88-vdW is close kin to rev-vdW-DF2, so their agreement shows little, and RPBE has no dispersion, so it binds large fragments too weakly. A star marks what is adsorbed. Each fragment is alone in its cell on a clean face, where a film that grows is crowded and rough. Energies are electronic, with no zero-point energy unless they say so. The slab is Al32Ni32, with its lowest 32 atoms held, in a cell of 0.94 nm² by 22.5 Å, with a dipole correction. Its k-mesh is 2×2 shifted for structures and 3×3 for energies, which are extrapolated from a Gaussian smearing of 0.2 eV. Each energy had a search for lower electronic states. rev-vdW-DF2's also tested for a magnet, and the other methods have spin only where it found one. Wavenumbers are with the slab held still, so by the reduced mass the stretch of a bond to one of its atoms is too low, by up to about half where that atom is much the lighter. Reactants and products are each at their lowest found, and apart, from runs that aren't among those timed here. For a metal complex that any cycle doses, a whole silane, H2, O2, O3 and N2O, that is only among the forms in which it lands from the gas. Atoms count as bonded within 1.22 times the sum of their covalent radii plus 0.1 Å, and hollows of different stacking aren't told apart.", "search": "The learned potential PET-MAD began 18 scans and 40 guesses with the bonds half made, and refined the lowest, which it also tried at 24 other places. Another learned potential climbed from 32 copies of the lowest tops. DFT tried 3 of the lowest paths, and a lower one may exist. Moves between sites and conformers are taken to be faster than the step. One calculator jumped between all these structures, which is the likely cause of any warning on its trajectory's energy.", "known_errors": ["Against 15 barriers of small molecules on Ru, Rh, Ir and NiAl, derived from measurements (three are those of functionals that match molecular beams, one of them RPBE), the mean absolute error was 0.41 eV (46% of the mean size) in rev-vdW-DF2, 0.50 (55%) in r²SCAN+rVV10, 0.35 (39%) in optB88-vdW and 0.16 (18%) in RPBE. On average rev-vdW-DF2 put the 7 from the gas 0.56 eV (77%) too low, the 5 splittings on the surface 0.29 eV (31%) too low and the 3 recombinations 0.28 eV (22%) too high. In rev-vdW-DF2, 29 differences between them of over 0.2 eV (0.87 on average) were 58% off, and 86% had the right sign. So rev-vdW-DF2 missed our pass mark (0.2 eV and 25%, with differences under 50% off and 85% right in sign). RPBE met it. Trends between faces are barely tested. No measured case had a halogen, a precursor or a large ligand, or was on Mo or a silicide.", "In all 26 whole reactions that were checked against tabulated enthalpies (of metal halides, carbonyls and RuO₄), all four methods put the way from the gaseous precursor to the film too far uphill, by a mean 1.6 to 1.9 eV a molecule (47% to 57% of the mean size). Their spread doesn't show this error, and how it's shared among the steps is unknown.", "A random 162 steps were searched again on PET-MAD alone, about three times as hard and from another seed. In rev-vdW-DF2 its top was over 0.1 eV lower (about 14% of a typical barrier) in 24, and that much higher in 11. Only 10 of the lower ones were converged saddles that lead to the products, and those were at most 0.5 eV lower.", "As a test of the program alone, VASP made r²SCAN+rVV10 single points on the same structures for 1099 steps of smaller fragments without spin. Its barriers differed from our DFT code's by a mean 0.004 eV (0.6% of their mean size), and by at most 0.03."], "outcome": "The top is a saddle that was converged on DFT's forces, with a negative curvature along its mode. DFT relaxations from its two sides gave the structures before and after it. Those could stop at 0.05 eV/Å, so either may be a shelf and no true minimum.", "top_above_the_reactants_eV": {"r²SCAN+rVV10": 0.49, "optB88-vdW": 0.27, "RPBE": 0.53}, "reaction_energy_eV": {"rev-vdW-DF2": -0.13, "r²SCAN+rVV10": -0.06, "optB88-vdW": -0.16, "RPBE": -0.03, "range": "0.13 eV, of values near zero (0.10 eV without RPBE)", "signs": "too near zero to tell"}, "rates": {"about": "By transition-state theory, at kT/h over the highest in free energy of the top and the two sides, with no tunnelling, diffusion or count of equivalent paths. Where two fragments meet, a constant is per site, and is to be multiplied by both coverages. The adsorbate's atoms vibrate harmonically on a rigid slab, with imaginary modes and those under 50 cm⁻¹ raised to that, which understates the entropy of what is loosely bound.", "°C": [200, 300, 400], "forward": {"rev-vdW-DF2_zero_point_change_to_the_top_eV": -0.02, "rev-vdW-DF2_prefactor_over_the_top_at_300_°C_per_s": "3.0e+12", "log10_rate_constant_per_s": {"rev-vdW-DF2": [8.9, 9.6, 10.0], "r²SCAN+rVV10": [7.4, 8.3, 9.0], "optB88-vdW": [9.8, 10.3, 10.6], "RPBE": [7.0, 8.0, 8.6], "range": [2.8, 2.3, 2.0], "range_without_RPBE": [2.4, 2.0, 1.6]}}, "backward": {"rev-vdW-DF2_zero_point_change_to_the_top_eV": -0.02, "rev-vdW-DF2_prefactor_over_the_top_at_300_°C_per_s": "3.7e+12", "log10_rate_constant_per_s": {"rev-vdW-DF2": [7.6, 8.5, 9.1], "r²SCAN+rVV10": [6.9, 7.9, 8.6], "optB88-vdW": [8.1, 8.9, 9.5], "RPBE": [6.7, 7.7, 8.5], "range": [1.4, 1.2, 1.0], "range_without_RPBE": [1.2, 1.0, 0.9]}}}, "in_rev-vdW-DF2": {"apart": {"AlI2*": "Al to 2 Al and 2 Ni", "NiCl2*": "Ni to 2 Al and 2 Ni; Cl to 1 Al (×2)", "AlClI2*": "Al to 2 Al and 1 Ni; Cl to 1 Al; I to 1 Al; I to 1 Ni", "NiCl*": "Ni to 2 Al and 2 Ni; Cl to 1 Al"}, "along_the_path": {"before": {"eV_against_the_top_on_the_structures_mesh": -0.48, "parting_Ni4–Cl6_Å": 2.42, "forming_Al1–Cl6_Å": 4.71, "bonded": "Al to 2 Al and 2 Ni; Ni to 2 Al and 2 Ni; Cl to 1 Al (×2)"}, "top": {"eV_against_the_top_on_the_structures_mesh": 0.0, "parting_Ni4–Cl6_Å": 2.39, "forming_Al1–Cl6_Å": 3.17, "bonded": "Al to 1 Al and 1 Ni; Ni to 1 Al and 2 Ni; Cl to 1 Al (×2)"}, "after": {"eV_against_the_top_on_the_structures_mesh": -1.22, "parting_Ni4–Cl6_Å": 5.76, "forming_Al1–Cl6_Å": 2.15, "bonded": "Al to 2 Al and 2 Ni; I to 2 Al and 2 Ni; Ni to 2 Al and 2 Ni; Cl to 1 Al"}}, "at_the_top": {"bonds_to_the_slab_Å": {"Al1–Ni(s)": [2.26], "Al1–Al(s)": [3.07], "Ni4–Al(s)": [2.27], "Ni4–Ni(s)": [2.41, 2.42], "Cl5–Al(s)": [2.39], "Cl6–Al(s)": [2.41]}, "own_bonds_Å": {"Al1–I2": 2.55, "Al1–I3": 2.55, "Ni4–Cl5": 2.29, "Ni4–Cl6": 2.39}, "bader_charge_e": -1.0, "bader_charges_e": {"Al1": 1.81, "I2": -0.66, "I3": -0.65, "Ni4": -0.1, "Cl5": -0.68, "Cl6": -0.72}, "work_function_eV": {"clean": 4.89, "with_it": 5.22}, "d_band_centre_of_the_bonded_atoms_when_clean_eV": -1.53, "largest_move_of_a_slab_atom_Å": 0.27, "wavenumbers_cm-1": "27i 13 25 26 43 50 70 74 90 106 111 124 164 187 201 223 335 354", "structure_Å": "Al1 0.00 0.00 2.07; I2 -0.81 2.05 3.35; I3 0.27 -2.15 3.42; Ni4 5.13 1.44 1.59; Cl5 5.43 3.55 2.43; Cl6 3.13 0.41 2.40; Al(s) 2.40 -0.14 0.16; Ni(s) -0.13 -0.12 -0.18; Al(s) 3.92 2.28 -0.13; Ni(s) 6.54 2.18 -0.22; Ni(s) 4.90 -0.15 -0.22; Al(s) 5.66 4.53 0.26"}}, "notes": ["Past the top further bonds part, to give AlClI* + NiCl* + I*, so the path doesn't end at the equation's products, and any backward rate follows only from detailed balance."], "doubts": ["Some of these results are doubtful; see the notes after them."], "notes_on_the_results": {"doubts": ["AlClI2* has a pose 0.20 eV lower in rev-vdW-DF2 that counts as broken, though its Al–I distance is only 3.44 Å, so its energy depends on where a bond is taken to end."]}, "run_times": ["a search for a fragment's poses with the learned potential PET-MAD (67 atoms): 366 s on 16 vCPUs (AMD EPYC).", "a search for a step's saddles with the learned potential PET-MAD (70 atoms): 1,285 s on 16 vCPUs (AMD EPYC).", "rev-vdW-DF2 search for a saddle and its ends in our DFT code, with the learned potential PET-MAD choosing the steps, 2 runs (70 atoms): 483 to 690 s each on 16 vCPUs (AMD EPYC, Intel Xeon).", "rev-vdW-DF2 relaxation of a slab in our DFT code (64 atoms): 23 s on 16 vCPUs (AMD EPYC).", "rev-vdW-DF2 single point on a slab in our DFT code, with a search for lower electronic states, 3 runs (64 to 70 atoms): 11 to 239 s each on 16 vCPUs (AMD EPYC).", "r²SCAN+rVV10 single point on a slab in our DFT code, with a search for lower electronic states, 2 runs (64 to 70 atoms): 71 to 118 s each on 16 vCPUs (AMD EPYC).", "optB88-vdW single point on a slab in our DFT code, with a search for lower electronic states, 2 runs (64 to 70 atoms): 18 to 48 s each on 16 vCPUs (AMD EPYC).", "RPBE single point on a slab in our DFT code, with a search for lower electronic states, 2 runs (64 to 70 atoms): 17 to 25 s each on 16 vCPUs (AMD EPYC).", "searches for saddles and their ends with a learned potential, and not DFT (70 atoms): 36 s on one shared H100.", "rev-vdW-DF2 force constants of an adsorbate by finite differences in our DFT code (70 atoms): 404 s on 16 vCPUs (AMD EPYC)."]}